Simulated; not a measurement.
{"formula": "YScPtAg", "space_group": "P4mm", "property": "relaxed structure and formation energy", "method": {"name": "r²SCAN", "program": "our DFT code", "known_error": "On alloys and other crystals with few anions or none in our tests, it missed measured formation enthalpies by 0.05 eV per atom and volumes by 1.5% on average. Its competing phases and elements may have used any of our builds. Put on one zero, their energies agreed within 0.13 meV per atom in nine of ten, but about one magnetic run in fifty ended in another state."}, "notes": ["A learned potential took the relaxation's first steps, and DFT finished it. No distortion of lower symmetry was looked for, except any that an order of spins or orbitals brings, so the crystal may be unstable against one.", "The values with spin–orbit coupling rest on a further run, with no atom moved. All the others leave it out. In our tests on six compounds, our DFT code and VASP differed by 0.01 eV per atom on average in the coupling's effect on the formation energy.", "The hull is built from a list of measured and predicted phases of these elements, in the same method. Most of those were relaxed by a learned potential and then loosely by DFT, which in a few left the potential's cell as it was.", "In our tests the cohesive energies of 22 transition metals missed by 0.4 eV per atom on average, and a compound carries its elements' errors in proportion.", "The states at the Fermi level are averaged over about 0.1 eV.", "Our list of phases has no other structure of this formula, so none was compared."], "values": {"formation_energy_eV_per_atom": -0.799, "energy_above_hull_meV_per_atom": 56, "cohesive_energy_eV_per_atom": 4.97, "band_gap_eV": 0.0, "states_at_fermi_level_per_eV_per_atom": 0.76, "unenhanced_sommerfeld_coefficient_mJ_per_K2_per_mol_of_atoms": 1.78, "density_g_per_cm3": 8.81, "volume_Å3_per_atom": 20.58, "magnetic_order": "none", "formation_energy_with_spin_orbit_eV_per_atom": -0.789, "band_gap_with_spin_orbit_eV": 0.0, "states_at_fermi_level_with_spin_orbit_per_eV_per_atom": 0.74, "dimensions_of_bonding": 3, "is_polar": true, "nearest_neighbours_Å": {"Sc–Pt": 2.83, "Sc–Ag": 2.95, "Y–Pt": 3.03}, "neighbours": {"Y": "4 Pt at 3.03 Å, 4 Ag at 3.17 Å, 1 Sc at 3.29 Å and 4 Y at 3.43 Å", "Sc": "4 Pt at 2.83 Å, 4 Ag at 2.95 Å, 1 Y at 3.29 Å and 4 Sc at 3.43 Å", "Pt": "4 Sc at 2.83 Å, 4 Y at 3.03 Å and 1 Ag at 3.14 Å", "Ag": "4 Sc at 2.95 Å, 1 Pt at 3.14 Å, 4 Y at 3.17 Å and 4 Ag at 3.43 Å"}, "shortest_distances_of_other_pairs_Å": {"Pt–Pt": 3.43}, "lowest_mixture_of_other_formulas": [{"formula": "YAg2", "space_group": "I4/mmm", "share_of_atoms": 0.375, "formation_energy_eV_per_atom": -0.315, "structure_is_from": "the Materials Project"}, {"formula": "Y2Sc3Pt4", "space_group": "P2_1/c", "share_of_atoms": 0.375, "formation_energy_eV_per_atom": -1.263, "structure_is_from": "Alexandria"}, {"formula": "Sc2Pt", "space_group": "Pnma", "share_of_atoms": 0.125, "formation_energy_eV_per_atom": -1.047, "structure_is_from": "the Materials Project"}, {"formula": "YScPt", "space_group": "Pnma", "share_of_atoms": 0.125, "formation_energy_eV_per_atom": -1.057, "structure_is_from": "our own calculations"}], "energy_above_that_mixture_meV_per_atom": 56}, "structure": {"cell": {"a": 3.428, "c": 7.007}, "sites": [["Y", "1a", 0, 0, 0], ["Sc", "1a", 0, 0, 0.4689], ["Pt", "1b", 0.5, 0.5, 0.2597], ["Ag", "1b", 0.5, 0.5, 0.7084]], "relaxed_in": "r²SCAN", "before_relaxation": {"source": "a calculated one from the Alexandria database", "space_group": "P4mm", "cell": {"a": 3.454, "c": 7.008}, "sites": [["Y", "1a", 0, 0, 0], ["Sc", "1a", 0, 0, 0.4725], ["Pt", "1b", 0.5, 0.5, 0.261], ["Ag", "1b", 0.5, 0.5, 0.7119]]}}, "notes_on_the_results": {"notes": ["The formation energy is relative to hcp Y (ferromagnetic in r²SCAN, unlike the real metal; the moments lower that metal by about 40 meV per Y atom), hcp Sc (ferromagnetic in r²SCAN, unlike the real metal; the moments lower that metal by about 40 meV per Sc atom), fcc Pt and fcc Ag.", "No lower state came from starting with parallel or opposed spins."]}, "run_times": {"relaxation_and_ground_state": ["The learned potential PET-MAD, first guess at the structure, which DFT may not use (4 atoms): 12 s on 4 vCPUs (AMD EPYC).", "Our DFT code, r²SCAN single point, 10 runs: from 6 s (4 atoms, 400 k-points, light settings) to 24 s (8 atoms, 192 k-points, spin-polarised, light settings) on 4 vCPUs (AMD EPYC), summing to 2.2 min.", "Our DFT code, r²SCAN relaxation (4 atoms, 486 k-points, 5 steps): 15 s on 4 vCPUs (AMD EPYC).", "Our DFT code, r²SCAN relaxation (4 atoms, 2,560 k-points, 5 steps): 15 s on 16 vCPUs (AMD EPYC).", "Our DFT code, r²SCAN single point with band energies (4 atoms, 512 k-points, bands at 234 k-points): 14 s on 4 vCPUs (AMD EPYC).", "Our DFT code, r²SCAN single point with density of states (4 atoms, 1,728 k-points): 18 s on 4 vCPUs (AMD EPYC).", "Our DFT code, r²SCAN+SOC single point with density of states (4 atoms, 1,728 k-points): 18 s on 16 vCPUs (AMD EPYC).", "Together these used 21 vCPU-minutes."]}}